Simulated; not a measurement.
{"material": "amorphous Hf₀.₇Sr₀.₃O₁.₀₃N₀.₄₄ on GaN", "family": "amorphous insulators on GaN and silicon carbide", "design": {"channel": "GaN", "host": "Hf", "guest": "Sr", "share": 0.3, "nitrogen": 0.3}, "what": "one cell of amorphous Hf₀.₇Sr₀.₃O₁.₀₃N₀.₄₄", "formula": "Hf28Sr12N18O41", "method": "Quenched from the melt with the learned potential PET-MAD, which also gave the vibrations, and relaxed with its cell in r²SCAN (our DFT code). The gap with vibrations is from one snapshot, so its difference from the gap at rest is noisy. A gap is at Γ. It passes over one filled level for every 20 anions, and up to as many empty ones that are spread over fewer than ten atoms. The optical permittivity is from r²SCAN in VASP.", "check_against_measurements": {"summary": "Barriers for holes were compared with 18 photoemission values from three groups, mostly of simple oxides on GaN. A change of insulator within one group's values was 0.63 eV off, against 1.03 eV for predicting no change, but among the metal oxides alone it was hardly better than predicting no change. Barriers for electrons failed the same check (1.6 eV off, no better than no change), and oxynitrides, the interface's own dipole and the other properties are unchecked.", "properties": {"barrier for holes": {"bar": "missed, with an error in a change of 0.63 eV, where 0.5 was allowed and predicting no change gives 1.03", "least_change_taken_as_resolved": "0.65 eV"}}, "failed": {"barrier for electrons": "an error in a change of 1.63 eV, against a bar of 0.50 and 1.60 for predicting no change"}}, "known_limit": "Against 12 measured cases on GaN and SiC, ten of this method's conduction edges were within about 0.8 eV, as often high as low. MgO's was about 3 eV too low, and that of an oxide of Al and Ti 1.5 eV too high. So a change in the barrier for electrons between insulators was no better than predicting none.", "caveats": ["By our own rule, a cell is partly crystallised if its cations' strongest Bragg peak is over half a perfect crystal's. Glassy ones have 0.15 to 0.4 of it, and some lie between.", "The hybrid's gaps of these glasses can miss those of real films by about 2 eV either way. Silica's is 9.9 eV against a measured 8.9 (Afanas'ev and Stesmans, 2000), and MgO's barriers on GaN are 2.3 eV for holes and 0.1 for electrons, against a measured 1.2 and 2.8 (Supardan and colleagues, 2019)."], "quench_ps": 13.8, "partly_crystallised": false, "density_g_cm3": 7.336, "optical_permittivity_zz": 4.156, "gap_ev": {"r2scan": 2.754, "hse06": 3.537, "dielectric_dependent_pbe0": 4.194, "dielectric_dependent_pbe0_with_vibrations": 3.901}, "cations": {"Hf": {"anions_around": 5.536, "median_bond_angstrom": 2.093}, "Sr": {"anions_around": 5.833, "median_bond_angstrom": 2.599}}, "largest_force_left_ev_angstrom": 0.039, "structure_from_learned_potential": {"lattice_angstrom": [[11.63, 0.0, 0.0], [0.0, 11.63, 0.0], [0.0, 0.0, 11.63]], "sites_fractional": [["O", 0.5913, 0.3355, 0.7214], ["Hf", 0.9227, 0.0671, 0.2026], ["Hf", 0.4787, 0.6328, 0.1282], ["Hf", 0.8287, 0.5665, 0.4625], ["O", 0.5554, 0.7536, 0.8206], ["N", 0.4289, 0.6377, 0.3038], ["O", 0.9022, 0.3364, 0.9265], ["Hf", 0.4717, 0.204, 0.695], ["Hf", 0.9706, 0.7615, 0.0034], ["Sr", 0.5359, 0.3931, 0.9198], ["O", 0.1386, 0.9776, 0.784], ["N", 0.3578, 0.7758, 0.0131], ["Hf", 0.2789, 0.5438, 0.303], ["Hf", 0.3678, 0.7959, 0.3905], ["O", 0.9323, 0.6025, 0.9459], ["O", 0.4488, 0.5475, 0.7444], ["O", 0.0466, 0.7698, 0.6414], ["O", 0.1913, 0.544, 0.6261], ["Hf", 0.1044, 0.2649, 0.2605], ["N", 0.7916, 0.1128, 0.0862], ["Hf", 0.4869, 0.896, 0.0399], ["Hf", 0.8354, 0.9702, 0.9639], ["O", 0.3702, 0.6738, 0.5366], ["O", 0.1686, 0.662, 0.3773], ["N", 0.6533, 0.9585, 0.9479], ["Sr", 0.7373, 0.7951, 0.2671], ["O", 0.3731, 0.3292, 0.6182], ["Sr", 0.7787, 0.3477, 0.202], ["O", 0.984, 0.9861, 0.0538], ["Hf", 0.0278, 0.6051, 0.2581], ["N", 0.425, 0.9574, 0.8695], ["O", 0.6712, 0.6437, 0.4099], ["Hf", 0.996, 0.4461, 0.0082], ["O", 0.9273, 0.5007, 0.161], ["O", 0.606, 0.5219, 0.1827], ["N", 0.2799, 0.7571, 0.7683], ["N", 0.4666, 0.0707, 0.1145], ["Hf", 0.2166, 0.7611, 0.1243], ["O", 0.2476, 0.8687, 0.5092], ["O", 0.5989, 0.0868, 0.6964], ["N", 0.8981, 0.8292, 0.8559], ["Sr", 0.9254, 0.1722, 0.487], ["Hf", 0.275, 0.0428, 0.188], ["O", 0.5139, 0.8633, 0.4177], ["Sr", 0.2172, 0.0655, 0.6016], ["N", 0.355, 0.2915, 0.0121], ["Hf", 0.2693, 0.452, 0.0333], ["O", 0.5088, 0.3295, 0.3427], ["O", 0.0421, 0.7588, 0.1743], ["Hf", 0.9878, 0.9222, 0.7297], ["O", 0.0976, 0.4419, 0.3242], ["N", 0.3054, 0.1991, 0.2867], ["Sr", 0.768, 0.2125, 0.7946], ["N", 0.2443, 0.0352, 0.0135], ["O", 0.9039, 0.0602, 0.8232], ["N", 0.1982, 0.5863, 0.1451], ["O", 0.357, 0.4279, 0.1947], ["N", 0.411, 0.5465, 0.9837], ["N", 0.5818, 0.7663, 0.1071], ["Hf", 0.4324, 0.2723, 0.1726], ["N", 0.9393, 0.2272, 0.2799], ["N", 0.9111, 0.6753, 0.3644], ["O", 0.002, 0.0036, 0.5777], ["O", 0.533, 0.4843, 0.5255], ["O", 0.8659, 0.9712, 0.3296], ["Hf", 0.6235, 0.1242, 0.0422], ["Hf", 0.5824, 0.9359, 0.7883], ["Hf", 0.1242, 0.4293, 0.4955], ["Sr", 0.7143, 0.7102, 0.944], ["N", 0.2977, 0.4368, 0.4414], ["Hf", 0.6788, 0.3998, 0.5886], ["Sr", 0.9982, 0.5846, 0.7401], ["O", 0.5968, 0.2859, 0.1077], ["Hf", 0.217, 0.7305, 0.6133], ["O", 0.659, 0.8761, 0.6459], ["Hf", 0.3744, 0.1288, 0.9399], ["O", 0.1247, 0.259, 0.4871], ["Hf", 0.37, 0.5009, 0.5999], ["Sr", 0.6139, 0.0135, 0.5038], ["O", 0.1349, 0.7973, 0.9724], ["Hf", 0.5691, 0.5159, 0.3511], ["N", 0.29, 0.8767, 0.2459], ["O", 0.9675, 0.4876, 0.5406], ["O", 0.7315, 0.4287, 0.4071], ["O", 0.4339, 0.1382, 0.5334], ["O", 0.8261, 0.8207, 0.0777], ["O", 0.781, 0.2661, 0.596], ["Sr", 0.5822, 0.6993, 0.5984], ["O", 0.5508, 0.1854, 0.8942], ["O", 0.1075, 0.3282, 0.0999], ["O", 0.1083, 0.0858, 0.2259], ["Hf", 0.2564, 0.8937, 0.8873], ["Hf", 0.3745, 0.2759, 0.4331], ["Hf", 0.4075, 0.6741, 0.8567], ["O", 0.1399, 0.4701, 0.9157], ["Sr", 0.0673, 0.1494, 0.9486], ["O", 0.7557, 0.5469, 0.629], ["O", 0.3278, 0.1596, 0.7741], ["Sr", 0.0333, 0.8534, 0.4144]]}, "structure_after_r2scan": {"lattice_angstrom": [[11.693, 0.024, -0.152], [0.024, 11.611, -0.17], [-0.152, -0.17, 11.604]], "sites_fractional": [["O", 0.5962, 0.337, 0.7219], ["Hf", 0.923, 0.0665, 0.199], ["Hf", 0.4776, 0.6405, 0.1294], ["Hf", 0.831, 0.5672, 0.4691], ["O", 0.5499, 0.7525, 0.8198], ["N", 0.4292, 0.6408, 0.3066], ["O", 0.9018, 0.3325, 0.9228], ["Hf", 0.4742, 0.2065, 0.6949], ["Hf", 0.9713, 0.7649, 0.0053], ["Sr", 0.5344, 0.3966, 0.9216], ["O", 0.1351, 0.9762, 0.7847], ["N", 0.3586, 0.7771, 0.0204], ["Hf", 0.2805, 0.5442, 0.3067], ["Hf", 0.3633, 0.7987, 0.3979], ["O", 0.9345, 0.6023, 0.9488], ["O", 0.4505, 0.5434, 0.7496], ["O", 0.0446, 0.7691, 0.6356], ["O", 0.1933, 0.5427, 0.6258], ["Hf", 0.1042, 0.2647, 0.2633], ["N", 0.7921, 0.1121, 0.0818], ["Hf", 0.491, 0.8963, 0.0371], ["Hf", 0.8326, 0.9688, 0.9581], ["O", 0.3691, 0.6728, 0.541], ["O", 0.1743, 0.6683, 0.3806], ["N", 0.6521, 0.9572, 0.9448], ["Sr", 0.7469, 0.7899, 0.2626], ["O", 0.3727, 0.3294, 0.6191], ["Sr", 0.7799, 0.35, 0.2013], ["O", 0.9827, 0.9826, 0.0504], ["Hf", 0.0269, 0.6048, 0.2589], ["N", 0.4195, 0.9521, 0.869], ["O", 0.6747, 0.6472, 0.4147], ["Hf", 0.9955, 0.4433, 0.0072], ["O", 0.9261, 0.4998, 0.1589], ["O", 0.6029, 0.5257, 0.1832], ["N", 0.27, 0.748, 0.7739], ["N", 0.4697, 0.0721, 0.1107], ["Hf", 0.216, 0.7619, 0.1309], ["O", 0.2457, 0.8708, 0.5177], ["O", 0.5959, 0.0831, 0.6993], ["N", 0.9025, 0.8256, 0.8529], ["Sr", 0.9212, 0.1691, 0.4795], ["Hf", 0.2762, 0.044, 0.1876], ["O", 0.507, 0.864, 0.438], ["Sr", 0.2122, 0.0663, 0.6038], ["N", 0.3573, 0.293, 0.009], ["Hf", 0.2685, 0.4512, 0.033], ["O", 0.5134, 0.3329, 0.3387], ["O", 0.041, 0.7599, 0.1797], ["Hf", 0.9844, 0.9203, 0.7265], ["O", 0.0962, 0.4463, 0.3251], ["N", 0.3116, 0.1997, 0.2842], ["Sr", 0.7673, 0.2111, 0.7879], ["N", 0.2437, 0.0399, 0.0116], ["O", 0.9, 0.057, 0.8208], ["N", 0.1967, 0.587, 0.1482], ["O", 0.3537, 0.4274, 0.1953], ["N", 0.4067, 0.5476, 0.9861], ["N", 0.5867, 0.7665, 0.1043], ["Hf", 0.4346, 0.2747, 0.1712], ["N", 0.9399, 0.2286, 0.275], ["N", 0.9132, 0.6723, 0.3678], ["O", 0.0009, 0.0055, 0.5776], ["O", 0.5317, 0.4821, 0.5233], ["O", 0.8676, 0.9769, 0.3281], ["Hf", 0.6234, 0.1268, 0.0387], ["Hf", 0.5771, 0.9341, 0.7869], ["Hf", 0.1232, 0.4272, 0.4944], ["Sr", 0.717, 0.7069, 0.934], ["N", 0.296, 0.4337, 0.4412], ["Hf", 0.6764, 0.3974, 0.5851], ["Sr", 0.0136, 0.5877, 0.7493], ["O", 0.5975, 0.2871, 0.1065], ["Hf", 0.2144, 0.7289, 0.6124], ["O", 0.6667, 0.8729, 0.6533], ["Hf", 0.3723, 0.1291, 0.9348], ["O", 0.1183, 0.2572, 0.473], ["Hf", 0.3697, 0.5013, 0.6018], ["Sr", 0.6249, 0.0131, 0.5084], ["O", 0.1355, 0.8, 0.9804], ["Hf", 0.5717, 0.5207, 0.3508], ["N", 0.2875, 0.8814, 0.2528], ["O", 0.9688, 0.4845, 0.5461], ["O", 0.7351, 0.4319, 0.4061], ["O", 0.4495, 0.1447, 0.5283], ["O", 0.8253, 0.8227, 0.0729], ["O", 0.7676, 0.254, 0.5833], ["Sr", 0.5813, 0.6995, 0.5995], ["O", 0.5463, 0.1863, 0.891], ["O", 0.1068, 0.3288, 0.1007], ["O", 0.1099, 0.0886, 0.2213], ["Hf", 0.251, 0.892, 0.8904], ["Hf", 0.3843, 0.2779, 0.4311], ["Hf", 0.4044, 0.6729, 0.8587], ["O", 0.1364, 0.4677, 0.9137], ["Sr", 0.063, 0.1474, 0.9513], ["O", 0.7548, 0.5427, 0.6317], ["O", 0.33, 0.1571, 0.7675], ["Sr", 0.035, 0.8534, 0.4147]]}, "run_times": ["r²SCAN and HSE06 on the channel's crystal in our DFT code (4 atoms): 11 s on 16 vCPUs (Intel Xeon).", "melt, quench and vibrations of the glass with PET-MAD, 6 runs (99 atoms): 633 to 1,628 s each on 4 vCPUs (AMD EPYC, Intel Xeon).", "r²SCAN relaxation of the glass in our DFT code, 6 runs (99 atoms): 252 to 571 s each on 16 vCPUs (Intel Xeon).", "levels of the glass in our DFT code, once with HSE06 and twice with dielectric-dependent PBE0, 6 runs (99 atoms): 800 to 1,305 s each on 16 vCPUs (Intel Xeon).", "melt and quench of the insulator on the channel with PET-MAD, 10 runs (285 atoms): 949 to 1,520 s each on 16 vCPUs (AMD EPYC).", "r²SCAN relaxation of the stack in our DFT code, 10 runs (375 atoms): 633 to 1,257 s each on 16 vCPUs (Intel Xeon)."]}